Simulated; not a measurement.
{"formula": "Sr2CrPt3As4", "space_group": "P-4m2", "property": "electric field gradients and quadrupole couplings", "method": {"name": "r²SCAN", "program": "dft", "known_error": "In our tests on 74 crystals, none a known magnet or with a U, 83 quadrupole couplings lay typically 10% from the measured ones, but small ones can be far off, and in four salts with nearly degenerate d orbitals Fe's Mössbauer splittings were mostly 1.6 to 3 times too large."}, "notes": ["The gradients are for atoms at rest. Vzz is the tensor's principal value of largest size. A coupling is the size of eQVzz/h, for the isotope's tabulated quadrupole moment Q (Stone, IAEA, INDC(NDS)-0833, 2021). A site's number counts its element's sites in the structure's order.", "Spin–orbit coupling is left out, which can move the gradients at and beside Pt. In our tests it moved some heavy elements' by next to nothing, and Bi's in Bi₂Se₃ by over half.", "The remaining notes are on the crystal's structure and ground state.", "r²SCAN puts the magnetic metals Cr, Fe and Co too low in energy beside many of their compounds, so one that has been made can seem unstable, most of all where that element is among its competing phases.", "r²SCAN can give a metal moments that are too large, or that the real one lacks, and can choose the wrong order."], "caution": "Some of these results are doubtful; see the notes after them.", "values": {"sites": {"Sr": {"Vzz_1e21_V_per_m2": 1.04, "asymmetry": 0.42, "isotope": "87Sr", "quadrupole_coupling_size_MHz": 7.68, "highest_NQR_line_MHz": 1.26}, "Cr": {"Vzz_1e21_V_per_m2": -1.42, "asymmetry": 0.94, "isotope": "53Cr", "quadrupole_coupling_size_MHz": 5.16, "highest_NQR_line_MHz": 2.94}, "Pt1": {"Vzz_1e21_V_per_m2": null}, "Pt2": {"Vzz_1e21_V_per_m2": null}, "As1": {"Vzz_1e21_V_per_m2": -8.03, "asymmetry": 0.02, "Vzz_axis": "along c", "isotope": "75As", "quadrupole_coupling_size_MHz": 60.4, "highest_NQR_line_MHz": 30.2}, "As2": {"Vzz_1e21_V_per_m2": -9.85, "asymmetry": 0.02, "Vzz_axis": "along c", "isotope": "75As", "quadrupole_coupling_size_MHz": 74.1, "highest_NQR_line_MHz": 37.0}, "As3": {"Vzz_1e21_V_per_m2": -11.6, "asymmetry": 0.59, "Vzz_axis": "at right angles to c", "isotope": "75As", "quadrupole_coupling_size_MHz": 87.1, "highest_NQR_line_MHz": 46.1}}}, "structure": {"cell": {"a": 4.399, "c": 10.356}, "sites": [["Sr", "2g", 0, 0.5, 0.2555], ["Cr", "1a", 0, 0, 0], ["Pt", "1b", 0.5, 0.5, 0], ["Pt", "2g", 0, 0.5, 0.6187], ["As", "1c", 0.5, 0.5, 0.5], ["As", "1d", 0, 0, 0.5], ["As", "2g", 0, 0.5, 0.863]], "relaxed_in": "r²SCAN", "starting_structure": "a calculated one from the Alexandria database"}, "ground_state": {"method": "r²SCAN", "program": "dft", "energy_above_hull_meV_per_atom": 78, "magnetic_order": "antiferromagnetic"}, "notes_on_the_results": {"notes": ["In 10²¹ V/m², Vzz comes out as +1.78 (asymmetry 0.08) at Pt1 and −8.26 (asymmetry 0.36) at Pt2. That isn't given as a value, since it's what is left of large parts that cancel, on which our codes have disagreed.", "By Löwdin's projections, As1's p orbital along the axis of Vzz holds 1.26 electrons, and the two across it 1.11 each on average; As2's p orbital along the axis of Vzz holds 1.27 electrons, and the two across it 1.09 each on average; As3's p orbital along the axis of Vzz holds 1.35 electrons, and the two across it 1.22 each on average. These counts move charge from anions to cations, so they compare only between sites with like neighbours, and to about 0.03 electron. In our tests an imbalance of under 0.2 electron followed the gradient poorly.", "At Sr and Cr, a coarser mesh of k-points may change the gradient by up to a quarter, or by 0.04 × 10²¹ V/m² where it is small.", "The gradients are those of the magnetic state, whose order, uneven filling of the orbitals or slight distortion can give a site a gradient or an asymmetry that the structure's symmetry forbids. Where it makes a site's atoms differ, the largest is given. Vzz runs from −11.6 to −11.1 at As3, from +0.75 to +1.04 at Sr and from −8.26 to −7.00 at Pt2. An NQR line leaves out the hyperfine field of that order, which would split it.", "Where the asymmetry is near 1, Vzz's sign and axis say little.", "The remaining notes are on the crystal's structure and ground state.", "In its magnetic order, a distortion shifts atoms by up to 0.03 Å, which is averaged out in the structure that is given."]}, "run_times": {"this_property": ["r²SCAN single point with electric field gradients, 2 runs (20 atoms, spin-polarised): 71 s (240 k-points) and 2.0 min (480 k-points) on 16 vCPUs (AMD EPYC).", "r²SCAN single point (20 atoms, 240 k-points, spin-polarised): 98 s on 16 vCPUs (AMD EPYC).", "Together these used 78 vCPU-minutes."]}}